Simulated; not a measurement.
{"formula": "Sc5ZrAl2", "space_group": "Pbam", "property": "relaxed structure and formation energy", "method": {"name": "r²SCAN", "program": "dft", "known_error": "On alloys and other crystals with few anions or none in our tests, it missed measured formation enthalpies by 0.05 eV per atom and volumes by 1.5% on average. Its competing phases and elements may have used any of our builds. Put on one zero, their energies agreed within 0.13 meV per atom in nine of ten, but about one magnetic run in fifty ended in another state."}, "notes": ["A learned potential took the relaxation's first steps, and DFT finished it. No distortion of lower symmetry was looked for, except any that an order of spins or orbitals brings, so the crystal may be unstable against one.", "The hull is built from a list of measured and predicted phases of these elements, in the same method. Most of those were relaxed by a learned potential and then loosely by DFT, which in a few left the potential's cell as it was.", "In our tests the cohesive energies of 22 transition metals missed by 0.4 eV per atom on average, and a compound carries its elements' errors in proportion.", "The states at the Fermi level are averaged over about 0.1 eV.", "A label such as Sc1 counts that element's sites, in the structure's order.", "The formation energy is relative to hcp Sc (ferromagnetic in r²SCAN, unlike the real metal; the moments lower that metal by about 40 meV per Sc atom), ω-Zr (lower in r²SCAN than its usual form) and fcc Al.", "Our list of phases has no other structure of this formula, so none was compared."], "caution": "Some of these results are doubtful; see the notes after them.", "values": {"formation_energy_eV_per_atom": -0.255, "energy_above_hull_meV_per_atom": 42, "cohesive_energy_eV_per_atom": 4.38, "band_gap_eV": 0.0, "states_at_fermi_level_per_eV_per_atom": 0.94, "unenhanced_sommerfeld_coefficient_mJ_per_K2_per_mol_of_atoms": 2.21, "density_g_per_cm3": 3.56, "volume_Å3_per_atom": 21.6, "magnetic_order": "antiferromagnetic", "kind_of_order_is_decided_in_this_method": false, "net_moment_μB_per_formula_unit": 0.0, "dimensions_of_bonding": 3, "is_polar": false, "nearest_neighbours_Å": {"Sc–Al": 3.08, "Sc–Zr": 3.08, "Sc–Sc": 3.11}, "neighbours": {"Sc1": "6 Sc (4 at 3.11 and 2 at 3.15 Å), 4 Al at 3.13 Å and 2 Zr at 3.13 Å [cuboctahedron]", "Sc2": "7 Sc at 3.11 to 3.18 Å, 4 Al at 3.12 Å and 1 Zr at 3.12 Å [cuboctahedron]", "Sc3": "4 Al at 3.08 to 3.19 Å, 2 Zr at 3.08 Å and 6 Sc (4 at 3.11 and 2 at 3.18 Å) [cuboctahedron]", "Zr": "8 Sc (4 at 3.08, 2 at 3.12 and 2 at 3.13 Å) and 4 Al at 3.11 Å [cuboctahedron]", "Al": "10 Sc at 3.08 to 3.19 Å and 2 Zr at 3.11 Å [cuboctahedron]"}, "lowest_mixture_of_other_formulas": [{"formula": "Sc3Al", "space_group": "P6_3/mmc", "share_of_atoms": 0.833, "formation_energy_eV_per_atom": -0.295, "structure_is_from": "the Materials Project"}, {"formula": "Zr3Al", "space_group": "Pm-3m", "share_of_atoms": 0.167, "formation_energy_eV_per_atom": -0.309, "structure_is_from": "the Materials Project"}], "energy_above_that_mixture_meV_per_atom": 42}, "structure": {"cell": {"a": 6.265, "b": 12.537, "c": 4.399}, "sites": [["Sc", "2a", 0, 0, 0], ["Sc", "4g", 0.0055, 0.251, 0], ["Sc", "4h", 0.2462, 0.3792, 0.5], ["Zr", "2c", 0, 0.5, 0], ["Al", "4h", 0.2473, 0.6251, 0.5]], "relaxed_in": "r²SCAN", "before_relaxation": {"source": "a calculated one from the Alexandria database", "space_group": "Pbam", "cell": {"a": 6.25, "b": 12.497, "c": 4.389}, "sites": [["Sc", "2a", 0, 0, 0], ["Sc", "4g", 0.0037, 0.2512, 0], ["Sc", "4h", 0.2448, 0.3784, 0.5], ["Zr", "2c", 0, 0.5, 0], ["Al", "4h", 0.2483, 0.6248, 0.5]]}}, "notes_on_the_results": {"notes": ["The relaxed crystal is itself among the listed phases, one from Alexandria.", "The magnetic order is undecided, since the lowest states are too close to rank with confidence. DFT often gives a metal weak moments that the real one lacks, so this one's may not be real."]}, "run_times": {"relaxation_and_ground_state": ["The learned potential PET-MAD, first guess at the structure, which DFT may not use (16 atoms): 25 s on 4 vCPUs (Intel Xeon).", "r²SCAN single point, 2 runs (16 atoms): 16 s (140 k-points, light settings) and 29 s (24 k-points, spin-polarised) on 4 vCPUs (AMD EPYC).", "r²SCAN single point, 41 runs: from 12 s (16 atoms, 240 k-points) to 95 s (32 atoms, 120 k-points, spin-polarised) on 16 vCPUs, summing to 26 min.", "r²SCAN relaxation, 3 runs: from 15 s (16 atoms, 126 k-points, 5 steps) to 89 s (32 atoms, 60 k-points, spin-polarised, 5 steps) on 16 vCPUs (AMD EPYC), summing to 2.1 min.", "r²SCAN single point, 2 runs (16 atoms, 140 k-points, spin-polarised, light settings): 64 s to 1.7 min each on 16 vCPUs (AMD EPYC).", "r²SCAN single point with band energies (32 atoms, 120 k-points, bands at 87 k-points, spin-polarised): 2.6 min on 16 vCPUs (AMD EPYC).", "Together these used 9.1 vCPU-hours."]}}